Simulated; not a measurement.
{"formula": "La3Pd2CuIn3", "space_group": "P-62m", "property": "plasma frequency and Fermi velocity", "method": {"name": "r²SCAN", "program": "The DFT code and BoltzTraP2 26.3.1", "known_error": "In our tests on 28 metals, its plasma frequencies missed the measured ones by 13% in the median and were mostly too high, most of all in the magnets Fe and FeSn, at 1.7 and 2.6 times the measured."}, "notes": ["BoltzTraP2 interpolated the bands from 108 irreducible k-points. The sums over the Fermi surface are at 300 K, without spin–orbit coupling. The plasma frequency is Drude's, unscreened. All electrons are taken to have one mean free path λ, which isn't calculated. Correlations that make electrons heavier are left out."], "structure": {"cell": {"a": 7.696, "c": 4.19}, "sites": [["La", "3f", 0.416, 0, 0], ["Pd", "2d", "1/3", "2/3", 0.5], ["Cu", "1a", 0, 0, 0], ["In", "3g", 0.7623, 0, 0.5]], "relaxed_in": "r²SCAN", "starting_structure": "a calculated one from the Open Quantum Materials Database"}, "values": {"plasma_frequency_eV": 3.22, "rms_fermi_velocity_1e5_m_per_s": 3.85, "resistivity_times_mean_free_path_1e-16_ohm_m2": 20.2, "lowest_plasma_frequency_eV": 2.43, "highest_plasma_frequency_eV": 4.4, "resistivity_times_mean_free_path_along_best_axis_1e-16_ohm_m2": 11.5, "resistivity_times_mean_free_path_along_worst_axis_1e-16_ohm_m2": 32.7}, "ground_state": {"method": "r²SCAN", "program": "dft", "energy_above_hull_meV_per_atom": 0, "magnetic_order": "none"}, "notes_on_the_results": {"notes": ["The plasma frequency is 2.43 eV in the ab plane and 4.40 along c, with a root mean square of 3.22. On their own k-mesh, these sums have 0.64 states per eV and atom at the Fermi level.", "The resistivity times λ is 32.7 × 10⁻¹⁶ Ω m² in the ab plane and 11.5 along c, with a harmonic mean of 20.2."]}, "run_times": {"this_property": ["r²SCAN single point with band energies (9 atoms, 250 k-points, bands at 42 k-points): 22 s on 4 vCPUs (AMD EPYC).", "r²SCAN single point with band energies, 2 runs (9 atoms, 250 k-points): 13 s (bands at 108 k-points) and 23 s (bands at 320 k-points) on 16 vCPUs (AMD EPYC).", "BoltzTraP2, band interpolation and Boltzmann transport, 2 runs (9 atoms, 6 bands): 4 s (42 irreducible k-points) and 4 s (108 irreducible k-points) on 4 vCPUs (Intel Xeon).", "Together these used 12 vCPU-minutes."]}}